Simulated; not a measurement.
{"formula": "Ni2Si", "space_group": "Pnma", "property": "relaxed structure and ground state", "method": {"name": "r²SCAN", "program": "VASP 6.6.1", "in_general": "The crystal is relaxed with density functional theory in VASP, a plane-wave PAW code, using r²SCAN, a meta-GGA functional, with spin. DFT starts from a learned potential's guess (PET-MAD or PET-OMat) where that lies near the starting structure, and from the starting structure too where the guess goes far. A few collinear magnetic orders are tried wherever a moment survives, and the relaxation keeps the starting symmetry unless such an order lowers it. All this is at 0 K, for perfectly ordered crystals, without zero-point energy, spin–orbit coupling, a Hubbard U or long-range dispersion forces. VASP gives the energies, forces and stresses, and our own optimiser moves the atoms and the cell, with the stress corrected for the finite cutoff."}, "values": {"volume_Å3_per_atom": 10.65, "density_g_per_cm3": 7.56, "formation_energy_eV_per_atom": -0.525, "cohesive_energy_eV_per_atom": 5.17, "band_gap_eV": 0.0, "magnetic_order": "none"}, "structure": {"cell": {"a": 4.938, "b": 3.697, "c": 6.997}, "sites": [["Ni", "4c", 0.0424, 0.25, 0.2053], ["Ni", "4c", 0.1701, 0.25, 0.5598], ["Si", "4c", 0.2104, 0.25, 0.8855]], "relaxed_in": "r²SCAN", "starting_structure": "a measured one from the Crystallography Open Database", "before_relaxation": {"space_group": "Pnma", "cell": {"a": 4.99, "b": 3.72, "c": 7.06}, "sites": [["Ni", "4c", 0.042, 0.25, 0.203], ["Ni", "4c", 0.175, 0.25, 0.563], ["Si", "4c", 0.237, 0.25, 0.886]]}}, "measured": ["Measured at an unlisted temperature: a = 4.990 Å, b = 3.720 Å and c = 7.060 Å (Toman, Acta Crystallographica 5, 329, 1952; COD 2310985). The relaxed volume is 2.5% smaller. In the measured cell, the relaxed fractional coordinates put every atom within 0.14 Å of its measured place."], "notes_on_the_results": {"notes": ["Relaxed Ni₂Si: space group Pnma, 12 atoms in the primitive cell, 10.65 Å³ per atom, 7.56 g/cm³", "Neighbours: Ni1 has 5 Si (2 at 2.32, 1 at 2.39 and 2 at 2.55 Å) and 8 Ni at 2.54 to 2.69 Å. Ni2 has 5 Si (3 at 2.29, 1 at 2.30 and 1 at 2.70 Å) and 8 Ni at 2.54 to 2.69 Å. Si has 10 Ni at 2.29 to 2.70 Å. The shortest Si–Si distance is 3.11 Å.", "Formation energy: −0.525 eV per atom, from ferromagnetic fcc Ni (space group Fm-3m) and Si (space group Fd-3m).", "Cohesive energy: 5.17 eV per atom, from free atoms. The elements' own are Ni 4.63, Si 4.67. These all leave out spin–orbit coupling, which usually lowers a free atom's energy more than a bound one's, and so would probably lower the crystal's cohesive energy by up to about 0.06 eV per atom.", "Magnetism: no moments. No lower state came from starting with parallel spins.", "Band gap (r²SCAN): none, so it is a metal. The density of states at the Fermi level, averaged over about 0.1 eV, is 0.47 per eV per atom."]}, "run_times": {"this_calculation": ["VASP, r²SCAN single point, 4 runs (12 atoms, light settings): from 2.7 min (36 k-points, spin-polarised) to 11 min (200 k-points, spin-polarised) on 4 vCPUs (Intel Xeon), summing to 27 min.", "VASP, r²SCAN single point (12 atoms, 360 k-points): 4.4 min on 16 vCPUs (AMD EPYC).", "The learned potential PET-OMat, finite-difference Hessian to precondition DFT's relaxation, 2 runs (12 atoms): 10 to 11 s each on 4 vCPUs (AMD EPYC).", "VASP, r²SCAN relaxation, 2 runs (12 atoms): 5.2 min (360 k-points, 2 steps) and 7.2 min (144 k-points, 3 steps) on 16 vCPUs.", "VASP, r²SCAN single point with band energies (12 atoms, 336 k-points, bands at 180 k-points): 11 min on 16 vCPUs (Intel Xeon).", "Together these used 9.1 vCPU-hours."]}}